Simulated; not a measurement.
{"formula": "Zr3Al", "space_group": "Pm-3m", "property": "optical response and colour of a metal", "method": {"name": "r²SCAN", "program": "dft", "known_error": "In our tests on 21 metals, its reflectance near 633 nm missed the measured one by 4 percentage points in the median, but by 19 to 28 in copper, TiN and AuAl₂, and in an earlier test by 38 in VN."}, "notes": ["The spectrum is that of independent particles, without local fields or spin–orbit coupling. The free electrons' damping isn't calculated, but taken as 0.1 eV. The transitions between bands are smeared by 0.1 eV, and their lifetimes, which would smooth peaks and dips, are left out.", "A reflectance is a flat surface's at normal incidence, and the colour is that of its mirror reflection in daylight. They and ε are means over polarisations. The film is free-standing and has that mean ε, and the sunlight is AM1.5G. The sphere is far smaller than the wavelength, and a value for a range is a mean over photon energy. The dip is the lowest clear local minimum from 390 to 750 nm, and its place is only rough.", "The lowest plasmon is taken as the first energy at which ε₁ rises through zero with an ε₂ under 2, or under 5 if that zero is sharp. The strongest peak of energy loss can lie far higher. Over 8 eV ε₁ often grazes zero, so the plasmon can be many eV wide, and another zero could have counted. Its energy hasn't been tested against measurement."], "caution": "The crystal's structure or ground state is in some doubt; see the notes after the results.", "values": {"unscreened_plasma_energy_of_free_electrons_eV": 3.71, "lowest_plasmon_eV": 16.14, "interband_onset_eV": null, "reflectance_percent": {"450 nm": 59, "550 nm": 59, "633 nm": 52, "650 nm": 53}, "permittivity_at_633_nm": {"ε1": 1.8, "ε2": 20}, "dip_in_reflectance": {"wavelength_nm": 620, "reflectance_percent": 52}, "interband_ε2": {"0.5 eV": 73, "0.75 eV": 63, "1 eV": 50, "1.25 eV": 38, "1.5 eV": 33, "2 eV": 21, "3 eV": 15, "5 eV": 5.7}, "colour_CIELAB": {"L*": 80, "a*": -4, "b*": -1, "C*": 4}, "sunlight_absorbed_by_an_opaque_piece_percent": 38, "daylight_through_a_10_nm_film_percent": 18, "absorption_of_a_small_sphere_in_water_um2_per_um3": {"400 to 700 nm": 13, "700 to 1350 nm": 4.2}, "mean_interband_ε2_from_800_to_2500_nm": 50}, "structure": {"cell": {"a": 4.377}, "sites": [["Zr", "3c", 0, 0.5, 0.5], ["Al", "1a", 0, 0, 0]], "relaxed_in": "r²SCAN", "starting_structure": "a calculated one from the Materials Project"}, "ground_state": {"method": "r²SCAN", "program": "dft", "energy_above_hull_meV_per_atom": 0, "magnetic_order": "none"}, "notes_on_the_results": {"notes": ["The mean ε₁ first rises through zero at 0.62 eV, but with an ε₂ of 72 that is too damped to count as a plasmon. The lowest zero that is sharp, or has little loss, is the plasmon at 16.14 eV.", "Up to 8 eV, the mean ε₂ of the transitions between bands has local peaks of 26 at 2.2 eV and 9.5 at 7.0 eV. It is already over 1 at 0.3 eV, the lowest energy that is looked at, so no onset is given. A clear window, in which it stays under 1 just above the plasmon, is looked for only where the plasmon lies under 5 eV.", "Between 0.5 and 5 eV, a small sphere of it in water absorbs with its most prominent peak at 3.28 eV, where its cross-section for each volume is 26 μm² per μm³ and ε is −1.6 + 13i. By 5 eV that cross-section has risen further, to 93. The sphere's plasmon needs ε₁ near −3.5 and a small ε₂.", "The remaining notes are on the crystal's structure and ground state.", "Learned potentials relaxed some other structures of this formula and put them higher, and DFT didn't calculate them, so one may still be lower."]}, "run_times": {"this_property": ["r²SCAN single point with independent-particle optics (4 atoms, 686 k-points, 40 empty bands): 51 s on 4 vCPUs (AMD EPYC)."]}}